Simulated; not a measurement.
{"formula": "KNb(PO4)2", "space_group": "C2/c", "property": "phonon spectrum", "method": {"name": "harmonic phonons by finite displacements in r²SCAN", "program": "The DFT code for the forces and phonopy 4.13 for the interpolation, with our own scripts for the force constants and sums", "known_error": "In our tests of r²SCAN on insulators without moments, the highest optical frequency at Γ, without any longitudinal shift, was typically 1.3% from the measured one (91 crystals) and the entropy at 298 K 1.2% (62), with nine in ten within about 6 and 4%, but one soft polar mode was 30% too low."}, "notes": ["The force constants are from frozen waves at 6 distinct wavevectors, on a superlattice that is at least 12 Å across.", "The LO–TO splitting is from Born charges and ε∞ found by perturbation theory with r²SCAN.", "The optical frequencies at Γ are without the shift of the longitudinal modes.", "The sums over the modes are given whether or not the crystal survives to each temperature, and leave out anharmonicity and thermal expansion.", "An instability between the calculated wavevectors could be missed, as could a weak one to a uniform strain.", "The Debye temperature is that of a Debye spectrum with the same mean frequency, and can lie far from the usual one, which rests on the sound waves.", "Wavevectors q are in the reciprocal axes of the conventional cell.", "The remaining notes are on the crystal's structure and ground state.", "In a wide-gap oxide of Ti, V, Nb, Ta, Mo or W, the gap in r²SCAN is typically 0 to 15% below the measured edge of absorption, by our tests."], "caution": "Some of these results are doubtful; see the notes after them.", "values": {"has_imaginary_modes": false, "highest_frequency_cm-1": 1293, "optical_frequencies_at_gamma_cm-1": [54, 56, 67, 82, 99, 101, 108, 110, 118, 127, 131, 137, 166, 174, 180, 181, 184, 209, 210, 218, 222, 236, 236, 261, 279, 298, 301, 313, 313, 338, 344, 346, 374, 380, 391, 414, 417, 429, 430, 442, 446, 559, 568, 573, 573, 581, 584, 589, 592, 609, 610, 619, 625, 845, 849, 850, 851, 861, 864, 880, 990, 998, 999, 1043, 1100, 1259, 1270, 1271, 1283], "highest_longitudinal_frequency_at_gamma_cm-1": 1293, "frequencies_at_zone_boundary_cm-1": {"q = (1/2, 1/2, 1/2)": [25, 51, 54, 61, 69, 95, 97, 115, 116, 122, 127, 128, 145, 148, 152, 157, 179, 184, 190, 191, 194, 216, 226, 235, 237, 256, 285, 286, 294, 300, 312, 316, 346, 363, 376, 387, 396, 406, 413, 413, 422, 423, 442, 443, 552, 553, 565, 574, 577, 586, 591, 600, 612, 622, 630, 634, 844, 849, 857, 861, 869, 873, 988, 990, 999, 1005, 1077, 1109, 1265, 1266, 1280, 1288], "q = (1/2, 1/2, 0)": [35, 44, 52, 66, 71, 80, 96, 107, 116, 119, 120, 131, 147, 158, 160, 163, 170, 184, 189, 200, 206, 208, 221, 236, 242, 254, 262, 280, 288, 298, 328, 338, 349, 359, 368, 390, 396, 410, 412, 418, 429, 433, 437, 439, 548, 557, 565, 575, 582, 584, 589, 590, 611, 613, 633, 637, 847, 849, 856, 863, 868, 878, 984, 990, 998, 1008, 1073, 1115, 1265, 1267, 1284, 1285], "q = (1, 0, 0)": [36, 39, 68, 74, 93, 99, 114, 120, 123, 127, 140, 145, 147, 157, 170, 192, 192, 193, 195, 202, 202, 216, 219, 236, 257, 261, 269, 287, 302, 303, 303, 310, 354, 361, 399, 400, 406, 409, 418, 418, 425, 427, 430, 450, 540, 548, 558, 558, 581, 584, 587, 596, 622, 625, 632, 635, 845, 859, 860, 870, 871, 874, 987, 991, 994, 1002, 1110, 1117, 1260, 1267, 1281, 1286], "q = (0, 0, 1/2)": [37, 37, 55, 55, 68, 68, 96, 96, 100, 100, 116, 116, 127, 127, 138, 138, 173, 173, 180, 180, 202, 202, 217, 217, 237, 237, 284, 284, 309, 309, 336, 336, 346, 346, 359, 359, 395, 395, 409, 409, 435, 435, 450, 450, 560, 560, 574, 574, 587, 587, 592, 592, 617, 617, 621, 621, 848, 848, 853, 853, 869, 869, 992, 992, 1016, 1016, 1084, 1084, 1263, 1263, 1279, 1279], "q = (1, 0, 1/2)": [43, 43, 67, 67, 97, 97, 118, 118, 128, 128, 135, 135, 153, 153, 185, 185, 193, 193, 204, 204, 208, 208, 233, 233, 250, 250, 274, 274, 288, 288, 333, 333, 356, 356, 400, 400, 412, 412, 417, 417, 424, 424, 431, 431, 545, 545, 557, 557, 572, 572, 603, 603, 628, 628, 630, 630, 853, 853, 865, 865, 871, 871, 992, 992, 995, 995, 1114, 1114, 1266, 1266, 1281, 1281]}, "dispersion_cm-1": {"(ζ, 0, 0)": {"ζ = 0": [0, 0, 0, 56, 56, 67, 82, 99, 101, 109, 110, 118, 127, 131, 137, 166, 174, 180, 181, 185, 209, 218, 218, 222, 236, 236, 261, 292, 298, 301, 313, 328, 344, 346, 371, 380, 391, 414, 417, 428, 429, 442, 446, 450, 559, 568, 573, 573, 581, 587, 589, 592, 609, 610, 619, 625, 849, 850, 851, 861, 864, 880, 980, 998, 999, 1038, 1043, 1100, 1270, 1271, 1276, 1283], "ζ = 1/2*": [45, 48, 49, 64, 78, 95, 105, 105, 114, 123, 124, 126, 143, 147, 162, 173, 174, 186, 191, 199, 205, 215, 220, 227, 242, 245, 261, 270, 292, 307, 327, 331, 349, 352, 373, 391, 400, 414, 418, 421, 425, 434, 440, 448, 544, 549, 565, 566, 574, 584, 591, 596, 615, 620, 625, 630, 850, 855, 859, 862, 864, 878, 986, 990, 998, 1007, 1084, 1103, 1269, 1271, 1279, 1282], "ζ = 1": [36, 39, 68, 74, 93, 99, 114, 120, 123, 127, 140, 145, 147, 157, 170, 192, 192, 193, 195, 202, 202, 216, 219, 236, 257, 261, 269, 287, 302, 303, 303, 310, 354, 361, 399, 400, 406, 409, 418, 418, 425, 427, 430, 450, 540, 548, 558, 558, 581, 584, 587, 596, 622, 625, 632, 635, 845, 859, 860, 870, 871, 874, 987, 991, 994, 1002, 1110, 1117, 1260, 1267, 1281, 1286]}, "(0, ζ, 0)": {"ζ = 0": [0, 0, 0, 54, 56, 67, 82, 99, 101, 108, 110, 118, 127, 131, 137, 166, 174, 180, 184, 184, 209, 210, 218, 222, 236, 241, 261, 279, 301, 313, 313, 327, 338, 344, 374, 380, 391, 399, 417, 429, 430, 442, 445, 464, 559, 569, 573, 573, 584, 589, 592, 593, 609, 610, 620, 625, 845, 849, 850, 861, 864, 880, 989, 990, 999, 1019, 1043, 1108, 1259, 1270, 1283, 1293], "ζ = 1/2*": [32, 42, 51, 60, 87, 104, 106, 112, 121, 121, 131, 133, 133, 143, 147, 171, 182, 182, 187, 193, 206, 220, 226, 235, 236, 244, 263, 279, 300, 302, 309, 320, 348, 356, 386, 391, 398, 403, 415, 419, 431, 434, 441, 459, 545, 554, 563, 576, 581, 582, 593, 595, 617, 620, 630, 630, 849, 852, 856, 863, 866, 876, 987, 992, 995, 1007, 1074, 1118, 1259, 1269, 1282, 1290], "ζ = 1": [36, 39, 68, 74, 93, 99, 114, 120, 123, 127, 140, 145, 147, 157, 170, 192, 192, 193, 195, 202, 202, 216, 219, 236, 257, 261, 269, 287, 302, 303, 303, 310, 354, 361, 399, 400, 406, 409, 418, 418, 425, 427, 430, 450, 540, 548, 558, 558, 581, 584, 587, 596, 622, 625, 632, 635, 845, 859, 860, 870, 871, 874, 987, 991, 994, 1002, 1110, 1117, 1260, 1267, 1281, 1286]}, "(0, 0, ζ)": {"ζ = 0": [0, 0, 0, 56, 60, 67, 82, 99, 102, 109, 110, 118, 127, 131, 137, 166, 174, 180, 181, 186, 209, 210, 218, 222, 236, 236, 261, 279, 298, 301, 313, 338, 344, 346, 372, 380, 391, 399, 414, 417, 429, 442, 446, 447, 562, 568, 573, 573, 581, 589, 592, 596, 610, 612, 619, 625, 849, 850, 851, 851, 861, 880, 989, 998, 999, 1043, 1055, 1100, 1260, 1270, 1271, 1283], "ζ = 1/4*": [13, 27, 53, 57, 61, 70, 78, 99, 99, 105, 109, 125, 127, 128, 133, 166, 171, 174, 181, 184, 203, 206, 216, 217, 237, 237, 280, 284, 302, 303, 316, 338, 338, 353, 365, 383, 388, 394, 410, 414, 431, 440, 448, 448, 560, 565, 572, 575, 586, 588, 592, 594, 613, 616, 618, 625, 848, 849, 852, 852, 863, 877, 991, 994, 1007, 1029, 1070, 1095, 1261, 1266, 1275, 1282], "ζ = 1/2": [37, 37, 55, 55, 68, 68, 96, 96, 100, 100, 116, 116, 127, 127, 138, 138, 173, 173, 180, 180, 202, 202, 217, 217, 237, 237, 284, 284, 309, 309, 336, 336, 346, 346, 359, 359, 395, 395, 409, 409, 435, 435, 450, 450, 560, 560, 574, 574, 587, 587, 592, 592, 617, 617, 621, 621, 848, 848, 853, 853, 869, 869, 992, 992, 1016, 1016, 1084, 1084, 1263, 1263, 1279, 1279]}}, "density_of_states": {"bin_width_cm-1": 100, "percent_of_modes": [9, 19, 13, 10, 10, 11, 6, 0, 8, 4, 3, 1, 6]}, "mean_frequency_cm-1": 472, "mean_frequency_by_element_cm-1": {"K": 128, "Nb": 268, "P": 626, "O": 501}, "debye_temperature_of_the_mean_frequency_K": 905, "widest_gap_cm-1": 202, "branch_groups": [{"branches": 44, "range_cm-1": [0, 464], "kinetic_energy_percent": {"O": 66, "K": 14, "Nb": 12}}, {"branches": 12, "range_cm-1": [540, 638], "kinetic_energy_percent": {"O": 63, "P": 32}}, {"branches": 6, "range_cm-1": [840, 883], "kinetic_energy_percent": {"O": 66, "P": 33}}, {"branches": 6, "range_cm-1": [977, 1121], "kinetic_energy_percent": {"O": 88, "P": 11}}, {"branches": 4, "range_cm-1": [1259, 1293], "kinetic_energy_percent": {"O": 59, "P": 41}}], "zero_point_energy_meV_per_atom": 87.7, "vibrational_free_energy_meV_per_atom": {"50 K": 87, "100 K": 86, "200 K": 76, "298 K": 61, "600 K": -19, "1000 K": -176}, "vibrational_entropy_J_per_K_mol_atoms": {"50 K": 1.8, "100 K": 5.3, "200 K": 12.3, "298 K": 18.2, "600 K": 31.7, "1000 K": 43.4}, "isochoric_heat_capacity_J_per_K_mol_atoms": {"50 K": 3.2, "100 K": 7.3, "200 K": 13.1, "298 K": 16.7, "600 K": 21.7, "1000 K": 23.6}, "isochoric_specific_heat_at_298_K_J_per_g_K": 0.621, "mean_on_site_force_constant_N_per_m": {"K": 51, "Nb": 544, "P": 974, "O": 344}, "rms_displacement_along_one_axis_at_298_K_Å": null, "rms_displacement_along_one_axis_at_0_K_Å": null, "rms_displacement_by_axis_at_298_K_Å": null}, "structure": {"cell": {"a": 8.884, "b": 9.235, "c": 9.027, "beta": 112.51}, "sites": [["K", "4e", 0, 0.2411, 0.25], ["Nb", "4e", 0, 0.656, 0.25], ["P", "8f", 0.2397, 0.4341, 0.1294], ["O", "8f", 0.1032, 0.355, 0.9873], ["O", "8f", 0.1483, 0.4957, 0.7292], ["O", "8f", 0.1602, 0.1929, 0.7617], ["O", "8f", 0.165, 0.0375, 0.4227]], "relaxed_in": "r²SCAN", "starting_structure": "a calculated one from the Materials Cloud three-dimensional crystals database, as copied in the data set Massive Atomic Diversity"}, "ground_state": {"method": "r²SCAN", "program": "dft", "energy_above_hull_meV_per_atom": 41, "magnetic_order": "none"}, "notes_on_the_results": {"notes": ["No mode is imaginary at the wavevectors that were calculated. Between them the interpolation dips to 4i cm⁻¹ in a few modes, which is probably its own error.", "The zone's boundary is listed only where a wave doubles the cell. The softest mode there has 48% of its kinetic energy on O, 35% on K and 13% on P. O moves furthest.", "The displacements are unsettled and may be far off, and the sums at 50 to 200 K are less sure than the rest, since they rest on the longest waves, which the interpolation makes too soft.", "The dispersion's lines are in the reciprocal axes of the conventional cell, and run from Γ up to the wave that doubles the primitive cell. A point with * is interpolated, which is least sure for the lowest branches, and can make a real mode imaginary. At ζ = 0 the longitudinal modes have their shift for that direction. Here the interpolation may well make the lowest modes too soft.", "The remaining notes are on the crystal's structure and ground state.", "The crystal lies 41 meV per atom above another structure of this formula, one from OQMD in space group C2/m.", "Another structure of this formula, a measured one (COD 1530297) in space group P2_1/c, lies 33 meV per atom below the crystal."]}, "run_times": {"this_property": ["r²SCAN single point (24 atoms, 64 k-points): 22 s on 4 vCPUs (AMD EPYC).", "r²SCAN single point, 167 runs: from 8 s (24 atoms, 64 k-points) to 42 s (48 atoms, 32 k-points) on 16 vCPUs (AMD EPYC), summing to 69 min.", "r²SCAN DFPT permittivity and Born charges with their ground state (24 atoms, 32 k-points, further k-points of its own for the field's response): 14 s on 16 vCPUs (AMD EPYC).", "phonopy, phonon spectrum and thermal properties from given force constants (24 atoms): 11 s on 4 vCPUs (AMD EPYC).", "phonopy, phonon density of states from given force constants (24 atoms): 5 s on 4 vCPUs (AMD EPYC).", "phonopy, phonon dispersion from given force constants (24 atoms): 3 s on 4 vCPUs (AMD EPYC).", "Together these used 18 vCPU-hours."]}}